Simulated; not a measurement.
{"formula": "Ba3Mg9Ag2", "space_group": "Immm", "property": "optical response and colour of a metal", "method": {"name": "r²SCAN", "program": "dft", "known_error": "In our tests on 21 metals, its reflectance near 633 nm missed the measured one by 4 percentage points in the median, but by 19 to 28 in copper, TiN and AuAl₂, and in an earlier test by 38 in VN."}, "notes": ["The spectrum is that of independent particles, without local fields or spin–orbit coupling. The free electrons' damping isn't calculated, but taken as 0.1 eV. The transitions between bands are smeared by 0.1 eV, and their lifetimes, which would smooth peaks and dips, are left out.", "A reflectance is a flat surface's at normal incidence, and the colour is that of its mirror reflection in daylight. They and ε are means over polarisations. The film is free-standing and has that mean ε, and the sunlight is AM1.5G. The sphere is far smaller than the wavelength, and a value for a range is a mean over photon energy.", "The lowest plasmon is taken as the first energy at which ε₁ rises through zero with an ε₂ under 2, or under 5 if that zero is sharp. The strongest peak of energy loss can lie far higher. Over 8 eV ε₁ often grazes zero, so the plasmon can be many eV wide, and another zero could have counted. Its energy hasn't been tested against measurement."], "structure": {"cell": {"a": 5.122, "b": 11.328, "c": 14.383}, "sites": [["Ba", "2a", 0, 0, 0], ["Ba", "4i", 0, 0, 0.3112], ["Mg", "2d", 0.5, 0, 0.5], ["Mg", "8l", 0, 0.2827, 0.1103], ["Mg", "8l", 0, 0.3449, 0.3275], ["Ag", "4h", 0, 0.2197, 0.5]], "relaxed_in": "r²SCAN", "starting_structure": "a calculated one from the Alexandria database"}, "values": {"unscreened_plasma_energy_of_free_electrons_eV": 3.19, "least_unscreened_plasma_energy_over_polarisations_eV": 2.87, "polarisation_of_plasmon_and_onset": "along a", "lowest_plasmon_eV": 9.01, "interband_onset_eV": null, "reflectance_percent": {"450 nm": 63, "550 nm": 66, "633 nm": 71, "650 nm": 71}, "permittivity_at_633_nm": {"ε1": -12, "ε2": 10}, "interband_ε2": {"0.5 eV": 94, "0.75 eV": 70, "1 eV": 35, "1.25 eV": 24, "1.5 eV": 17, "2 eV": 9.7, "3 eV": 5.7, "5 eV": 2.3}, "plasmonic_quality_−ε1/ε2_at_633_nm": 1.1, "colour_CIELAB": {"L*": 85, "a*": 3, "b*": 3, "C*": 4}, "sunlight_absorbed_by_an_opaque_piece_percent": 28, "daylight_through_a_10_nm_film_percent": 40, "width_of_hyperbolic_range_eV": 0.0, "absorption_of_a_small_sphere_in_water_um2_per_um3": {"400 to 700 nm": 29, "700 to 1350 nm": 4.4}, "mean_interband_ε2_from_800_to_2500_nm": 45}, "ground_state": {"method": "r²SCAN", "program": "dft", "energy_above_hull_meV_per_atom": 95, "magnetic_order": "none"}, "notes_on_the_results": {"notes": ["The free electrons' plasma energy is 3.19 eV (3.6 along a, 2.9 along b and 3.1 along c). The plasmon is given for light polarised along a, where the crystal conducts best. With the transitions between bands, the lowest plasmon lies at 9.01 eV, where that polarisation's ε₁ rises through zero and ε₂, with the free electrons' part, is 0.42.", "For light polarised along a, the ε₂ of the transitions between bands is already over 1 at 0.3 eV, the lowest energy that is looked at, so no onset is given. A clear window, in which it stays under 1 just above the plasmon, is looked for only where the plasmon lies under 5 eV.", "At 633 nm, by axis, ε is −9.2 + 11i along a, −11 + 8.8i along b and −15 + 11i along c. Depending on the polarisation, it reflects 65% along a, 71% along b and 76% along c, a contrast of 10 points by the unrounded values.", "The absorption of a small sphere of it in water has no strong, clear peak between 0.5 and 5 eV, but rises to 162 μm² per μm³ by 5 eV. The sphere's plasmon needs ε₁ near −3.5 and a small ε₂."]}, "run_times": {"this_property": ["r²SCAN single point with independent-particle optics (14 atoms, 135 k-points, 209 bands, k·p interpolation between the k-points): 4.2 min on 4 vCPUs (Intel Xeon)."]}}